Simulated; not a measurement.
{"formula": "AuBr2", "space_group": "P-1", "property": "electric field gradients and quadrupole couplings", "method": {"name": "r²SCAN+rVV10", "program": "dft", "known_error": "These runs use's own PAW data, which differ from the ground state's."}, "notes": ["The gradients are for atoms at rest. Vzz is the tensor's principal value of largest size. A coupling is the size of eQVzz/h, for the isotope's tabulated quadrupole moment Q (Stone, IAEA, INDC(NDS)-0833, 2021). A site's number counts its element's sites in the structure's order.", "Spin–orbit coupling is left out, which can move the gradients at and beside Au. In our tests it moved some heavy elements' by next to nothing, and Bi's in Bi₂Se₃ by over half."], "caution": "The crystal's structure or ground state is in some doubt; see the notes after the results.", "structure": {"cell": {"a": 6.916, "b": 7.201, "c": 7.234, "alpha": 70.55, "beta": 92.26, "gamma": 92.49}, "sites": [["Au", "2i", 0.0034, 0.2314, 0.4814], ["Au", "2i", 0.2574, 0.8848, 0.942], ["Br", "2i", 0.1894, 0.5751, 0.2113], ["Br", "2i", 0.2249, 0.0741, 0.1641], ["Br", "2i", 0.2968, 0.6917, 0.7182], ["Br", "2i", 0.3151, 0.2003, 0.6571]], "relaxed_in": "r²SCAN+rVV10", "starting_structure": "a guess, made by putting other elements into another crystal's structure, and relaxing or resizing it with learned potentials"}, "values": {"sites": {"Au1": {"Vzz_1e21_V_per_m2": -25.9, "asymmetry": 0.28, "Vzz_axis": "towards a neighbouring Br", "isotope": "197Au", "quadrupole_coupling_size_MHz": 342, "highest_NQR_line_MHz": 173}, "Au2": {"Vzz_1e21_V_per_m2": -5.19, "asymmetry": 0.71, "Vzz_axis": "towards a neighbouring Br", "isotope": "197Au", "quadrupole_coupling_size_MHz": 68.7, "highest_NQR_line_MHz": 37.1}, "Br1": {"Vzz_1e21_V_per_m2": 71.8, "asymmetry": 0.04, "isotope": "79Br", "quadrupole_coupling_size_MHz": 536, "highest_NQR_line_MHz": 268}, "Br2": {"Vzz_1e21_V_per_m2": 57.8, "asymmetry": 0.18, "isotope": "79Br", "quadrupole_coupling_size_MHz": 431, "highest_NQR_line_MHz": 217}, "Br3": {"Vzz_1e21_V_per_m2": -50.0, "asymmetry": 0.46, "isotope": "79Br", "quadrupole_coupling_size_MHz": 373, "highest_NQR_line_MHz": 193}, "Br4": {"Vzz_1e21_V_per_m2": -46.6, "asymmetry": 0.43, "isotope": "79Br", "quadrupole_coupling_size_MHz": 348, "highest_NQR_line_MHz": 179}}}, "ground_state": {"method": "r²SCAN+rVV10", "program": "dft", "energy_above_hull_meV_per_atom": 2, "magnetic_order": "none"}, "notes_on_the_results": {"notes": ["By Löwdin's projections in the DFT code, Au1's d orbitals hold 9.66 electrons, and dxy + dx²−y² − (dxz + dyz)/2 − dz² is +0.21, with z along the axis of Vzz; Au2's d orbitals hold 9.43 electrons, and dxy + dx²−y² − (dxz + dyz)/2 − dz² is +0.22, with z along the axis of Vzz. These counts move charge from anions to cations, so they compare only between sites with like neighbours, and to about 0.03 electron. A positive imbalance makes Vzz more positive, but uneven p orbitals, which aren't counted, often outweigh it.", "The gradient at Au1 and Au2 is less sure than the known error says. Those of linear gold(I) were 11 to 38% too small, and those of square-planar gold(III) up to 1.9 mm/s off, most of all where the measured one is near zero.", "The remaining notes are on the crystal's structure and ground state.", "Learned potentials relaxed some other structures of this formula and put them higher, and DFT didn't calculate them, so one may still be lower.", "In our tests on compounds of Rh, Ir, Pd, Pt or Au with oxygen or a halogen, so narrow a gap in r²SCAN+rVV10 was typically 45 to 65% narrower than HSE06's, which may itself be too wide."]}, "run_times": {"this_property": ["r²SCAN+rVV10 single point with electric field gradients (12 atoms, 120 k-points): 19 s on 4 vCPUs (AMD EPYC).", "r²SCAN+rVV10 single point (12 atoms, 120 k-points): 25 s on 16 vCPUs (Intel Xeon).", "Together these used 7.9 vCPU-minutes."]}}